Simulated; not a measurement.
{"formula": "ZnFeVO4", "space_group": "C2/m", "property": "a calculation that gave no result", "of": {"calculation": "magnetocrystalline anisotropy", "settings": {"functional": "r2SCAN", "self-consistent": false}}, "method": {"name": "magnetocrystalline anisotropy, for the crystal as relaxed in r²SCAN+U (U = 2.5 eV on Fe and 1 eV on V)", "program": "dft"}, "notes": ["The remaining notes are on the crystal's structure and ground state.", "In our tests on oxides, the gap in r²SCAN with a U missed measured ones by 0.5 eV on average, and was about as often too wide as too narrow.", "r²SCAN+U can choose the wrong magnetic order, or give one to a crystal that really has none.", "With a U, an order of the d orbitals can distort a crystal far more than it really does."], "structure": {"cell": {"a": 10.316, "b": 5.957, "c": 5.931, "beta": 124.89}, "sites": [["Zn", "4i", 0.3743, 0, 0.6227], ["Fe", "4e", 0.25, 0.25, 0], ["V", "2a", 0, 0, 0], ["V", "2c", 0, 0, 0.5], ["O", "4i", 0.2354, 0, 0.7512], ["O", "4i", 0.2422, 0, 0.2208], ["O", "8j", 0.0087, 0.2289, 0.7627]], "relaxed_in": "r²SCAN+U (U = 2.5 eV on Fe and 1 eV on V)", "starting_structure": "a calculated one from the Alexandria database"}, "ground_state": {"method": "r²SCAN+U", "program": "dft", "energy_above_hull_meV_per_atom": 0, "magnetic_order": "ferrimagnetic"}, "notes_on_the_results": {"notes": ["The anisotropy is not settled, since the spins' response to spin–orbit coupling comes out unstable. An unstable response may be the method's fault, or the calculated collinear order may be no minimum.", "The remaining notes are on the crystal's structure and ground state.", "The crystal's structure is within 0.1 Å of space group Imma.", "The crystal's relaxation began in space group Imma with 14 atoms in the primitive cell, and didn't keep that symmetry."]}, "run_times": {"this_calculation": ["r²SCAN single point with force-theorem magnetic anisotropy, stopped by an error, 3 runs (14 atoms, 5×5×5 k-mesh, spin-polarised): 27 to 86 s each on 16 vCPUs (AMD EPYC), summing to 2.5 min."]}}